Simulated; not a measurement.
{"formula": "CsHgN", "space_group": "C2/m", "property": "plasma frequency and Fermi velocity", "method": {"name": "r²SCAN+rVV10", "program": "The DFT code and BoltzTraP2 26.3.1", "known_error": "In our tests on 28 metals, its plasma frequencies missed the measured ones by 13% in the median and were mostly too high, most of all in the magnets Fe and FeSn, at 1.7 and 2.6 times the measured."}, "notes": ["BoltzTraP2 interpolated the bands from 2004 irreducible k-points. The sums over the Fermi surface are at 300 K, without spin–orbit coupling. The plasma frequency is Drude's, unscreened. All electrons are taken to have one mean free path λ, which isn't calculated. Correlations that make electrons heavier are left out.", "These are the figures of the magnetic order that is given, and can change much with that order."], "caution": "The crystal's structure or ground state is in some doubt; see the notes after the results.", "structure": {"cell": {"a": 8.683, "b": 5.112, "c": 9.137, "beta": 103.92}, "sites": [["Cs", "4i", 0.0743, 0, 0.2916], ["Hg", "4i", 0.3314, 0, 1.0002], ["N", "4i", 0.4337, 0, 0.4689]], "relaxed_in": "r²SCAN+rVV10", "starting_structure": "a calculated one from the Alexandria database"}, "values": {"plasma_frequency_eV": 2.69, "rms_fermi_velocity_1e5_m_per_s": 4.03, "resistivity_times_mean_free_path_1e-16_ohm_m2": 33.1, "lowest_plasma_frequency_eV": 0.56, "highest_plasma_frequency_eV": 3.33, "resistivity_times_mean_free_path_along_best_axis_1e-16_ohm_m2": 22.5, "resistivity_times_mean_free_path_along_worst_axis_1e-16_ohm_m2": 395}, "ground_state": {"method": "r²SCAN+rVV10", "program": "dft", "energy_above_hull_meV_per_atom": 54, "magnetic_order": "antiferromagnetic"}, "notes_on_the_results": {"notes": ["The plasma frequency is 3.33 eV along b, 3.21 along a and 0.56 normal to the ab plane, with a root mean square of 2.69. On their own k-mesh, these sums have 0.56 states per eV and atom at the Fermi level.", "The resistivity times λ is 22.5 × 10⁻¹⁶ Ω m² along b, 22.9 along a and 395 normal to the ab plane, with a harmonic mean of 33.1.", "The remaining notes are on the crystal's structure and ground state.", "Each spin is spread over several atoms or lies between them. The spin density's absolute value adds up to 0.37 μB per formula unit, and the moments within atomic spheres, without their signs, to 0.10. The state that counts as parallel spins has a net moment of 0.37 μB per formula unit. DFT often gives a metal weak moments that the real one lacks, so this one's may not be real.", "In its magnetic order, a distortion strains the crystal by up to 0.8% and shifts atoms by up to 0.01 Å, which is averaged out in the structure that is given.", "Another opposed order of its spins, which wasn't relaxed, may lie as low, and would have somewhat different moments and bands."]}, "run_times": {"this_property": ["r²SCAN+rVV10 single point with band energies, 7 runs (12 atoms, 250 k-points, spin-polarised): from 68 s (bands at 295 k-points) to 4.9 min (bands at 2,004 k-points) on 16 vCPUs (Intel Xeon), summing to 21 min.", "BoltzTraP2, band interpolation and Boltzmann transport, 4 runs (12 atoms, 10 bands): from 3 s (101 irreducible k-points) to 24 s (2,004 irreducible k-points) on 16 vCPUs (AMD EPYC), summing to 36 s.", "Together these used 5.7 vCPU-hours."]}}